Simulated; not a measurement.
{"formula": "MgTiO3", "space_group": "R3c", "property": "Seebeck coefficient against doping and temperature", "of": {"carriers": "holes"}, "method": {"name": "Boltzmann equation at a constant relaxation time, on HSE06's bands with spin–orbit coupling, as our own script fitted them to its levels and r²SCAN's", "program": "The DFT code and BoltzTraP2 26.3.1"}, "notes": ["BoltzTraP2 interpolated the bands from 207 k-points that symmetry leaves distinct, and misses further points near the edges by about 2 meV.", "Each mass is that of one parabolic band with as many holes and the same conductivity or Seebeck coefficient.", "The values without an axis are for grains of all orientations side by side.", "While one sign of carrier conducts, the coefficient depends on how the relaxation time changes with energy, and not on its length. The second set of values has scattering in proportion to the density of states, which in doped crystals missed measurements by more, nearly always falling short, and sometimes had the wrong sign.", "Doping only moves the Fermi level in the static crystal's bands, which is crude at 10²¹ per cm³. Phonon drag and polarons are left out, and whether the crystal can be so doped or so heated isn't calculated.", "The remaining notes are on the crystal's structure and ground state.", "In a wide-gap oxide of Ti, V, Nb, Ta, Mo or W, the gap in r²SCAN is typically 0 to 15% below the measured edge of absorption, by our tests."], "caution": "Some of these results are doubtful; see the notes after them.", "values": {"net_doping_per_cm3": [1e+18, 1e+19, 1e+20, 1e+21], "seebeck_coefficient_microvolt_per_K": {"300 K": [674, 476, 281, 113], "600 K": [784, 586, 389, 205], "900 K": [851, 653, 456, 263]}, "seebeck_coefficient_with_scattering_by_density_of_states_microvolt_per_K": {"300 K": [611, 414, 223, 62], "600 K": [708, 510, 313, 125], "900 K": [772, 573, 376, 182]}, "seebeck_coefficient_by_axis_microvolt_per_K": {"a": {"300 K": [667, 469, 274, 104], "600 K": [769, 571, 374, 189], "900 K": [834, 636, 438, 246]}, "c": {"300 K": [717, 519, 324, 158], "600 K": [846, 647, 450, 262], "900 K": [903, 705, 507, 311]}}, "conductivity_over_relaxation_time_1e18_per_ohm_m_s": {"300 K": [0.013, 0.13, 1.3, 11], "600 K": [0.0091, 0.091, 0.9, 8.0], "900 K": [0.0062, 0.062, 0.61, 5.7]}, "conductivity_over_relaxation_time_by_axis_1e18_per_ohm_m_s": {"a": {"300 K": [0.017, 0.17, 1.6, 14], "600 K": [0.011, 0.11, 1.1, 9.3], "900 K": [0.0069, 0.069, 0.68, 6.2]}, "c": {"300 K": [0.0048, 0.048, 0.49, 5.7], "600 K": [0.0053, 0.053, 0.53, 5.4], "900 K": [0.0047, 0.047, 0.47, 4.7]}}, "fermi_level_below_the_valence_band_top_eV": {"300 K": [-0.14, -0.08, -0.01, 0.08], "600 K": [-0.34, -0.23, -0.1, 0.03], "900 K": [-0.59, -0.41, -0.23, -0.05]}, "conductivity_mass_in_electron_masses": {"300 K": [2.2, 2.2, 2.2, 2.5], "600 K": [3.1, 3.1, 3.1, 3.5], "900 K": [4.6, 4.6, 4.6, 4.9]}, "seebeck_mass_in_electron_masses": {"300 K": [4.0, 4.0, 4.1, 4.2], "600 K": [4.7, 4.8, 4.8, 5.0], "900 K": [5.3, 5.3, 5.3, 5.4]}, "highest_power_factor_over_relaxation_time_1e10_W_per_m_K2_s": {"300 K": 15, "600 K": 34, "900 K": 40}, "doping_at_that_power_factor_per_cm3": {"300 K": 6e+20, "600 K": 1e+21, "900 K": 1e+21}, "seebeck_coefficient_at_that_power_factor_microvolt_per_K": {"300 K": 141, "600 K": 205, "900 K": 263}, "gap_of_these_bands_eV": 5.09}, "structure": {"cell": {"a": 5.069, "c": 13.74}, "sites": [["Mg", "6a", 0, 0, 0], ["Ti", "6a", 0, 0, 0.2141], ["O", "18b", 0.0426, 0.3465, 0.2735]], "relaxed_in": "r²SCAN", "starting_structure": "a calculated one from the Materials Cloud three-dimensional crystals database, as copied in the data set Massive Atomic Diversity"}, "ground_state": {"method": "r²SCAN", "program": "dft", "energy_above_hull_meV_per_atom": 21, "magnetic_order": "none"}, "notes_on_the_results": {"notes": ["The bands are r²SCAN's, corrected by a fit to HSE06's own levels at 50 k-points. Near the edges the fit misses a point that is left out of it by about 3 meV, on average.", "The bands have a gap of 5.09 eV, against a gap of 3.88 eV in r²SCAN with spin–orbit coupling.", "Within 0.3 eV of their top, the valence bands have maxima at Γ (one valley), at Γ (one valley, 0.02 eV lower) and at the zone-boundary point k = (0.5, 0, 0.5) (3 valleys, 0.22 eV lower). Here k is in the reciprocal axes of the conventional cell. Valleys with a barrier of under 15 meV between them count as one.", "The highest power factor is sought among the dopings of 10¹⁷ to 10²¹ per cm³ that give the coefficient the carriers' own sign, and leave the Fermi level within 0.5 eV of the gap. At 600 and 900 K it is still rising at one of those limits.", "The remaining notes are on the crystal's structure and ground state.", "The crystal lies 21 meV per atom above another structure of this formula, a measured one (COD 9003758) in space group R-3."], "on_the_method": {"known_error": "In our only tests with gaps over 1 eV in r²SCAN, on three oxides and TiCoSb, whose gaps reach 2.2 eV, it fell short of all 14 measured coefficients, typically by a third."}}, "run_times": {"this_property": ["r²SCAN+SOC single point with band energies, 3 runs (10 atoms, 108 k-points): from 10 s (bands at 49 k-points) to 13 s (bands at 90 k-points) on 16 vCPUs (AMD EPYC), summing to 35 s.", "r²SCAN+SOC single point with band energies, 2 runs (10 atoms, 108 k-points): 15 s (bands at 10 k-points) and 16 s (bands at 18 k-points) on 4 vCPUs (AMD EPYC).", "Gaussian-process model of a hybrid's correction to the bands, 3 runs: 2 to 3 s each on 4 vCPUs (AMD EPYC), summing to 7 s.", "HSE06+SOC single point with band energies, 2 runs (10 atoms, 50 k-points, light settings): 74 s (bands at 22 k-points) and 79 s (bands at 18 k-points) on 16 vCPUs (AMD EPYC).", "BoltzTraP2, band interpolation and Boltzmann transport (10 atoms, 28 bands, 207 irreducible k-points): 17 s on 4 vCPUs (AMD EPYC).", "BoltzTraP2, band interpolation and search for valleys (10 atoms, 28 bands, 207 irreducible k-points): 4 s on 4 vCPUs (AMD EPYC).", "Together these used 54 vCPU-minutes."]}}